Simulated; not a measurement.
{"formula": "Ba2SrBi2", "space_group": "P-3m1", "property": "phonon spectrum", "method": {"name": "harmonic phonons by finite displacements in r²SCAN+rVV10", "program": "The DFT code for the forces and phonopy 4.13 for the interpolation, with our own scripts for the force constants and sums", "known_error": "In our tests of r²SCAN on insulators without moments, the highest optical frequency at Γ, without any longitudinal shift, was typically 1.3% from the measured one (91 crystals) and the entropy at 298 K 1.2% (62), with nine in ten within about 6 and 4%, but one soft polar mode was 30% too low."}, "notes": ["The force constants are from frozen waves at 4 distinct wavevectors, on a superlattice that is at least 11 Å across.", "The LO–TO splitting is from Born charges and ε∞ found by perturbation theory with r²SCAN.", "The optical frequencies at Γ are without the shift of the longitudinal modes.", "The sums over the modes are given whether or not the crystal survives to each temperature, and leave out anharmonicity and thermal expansion.", "An instability between the calculated wavevectors could be missed, as could a weak one to a uniform strain.", "The Debye temperature is that of a Debye spectrum with the same mean frequency, and can lie far from the usual one, which rests on the sound waves.", "The dispersion's lines are in the reciprocal axes of the conventional cell, and run from Γ up to the wave that doubles the primitive cell. A point with * is interpolated, which is least sure for the lowest branches, and can make a real mode imaginary. At ζ = 0 the longitudinal modes have their shift for that direction.", "The vibrations are calculated without spin–orbit coupling, which can shift them with such heavy atoms.", "The remaining notes are on the crystal's structure and ground state.", "The ground state's two gaps alone don't show whether spin–orbit coupling has inverted the bands.", "Without spin–orbit coupling, the gap in r²SCAN+rVV10 of a compound of Pb, Bi or Po can be far wider than the real one, as it is in PbTe and Bi₂Te₃.", "With spin–orbit coupling a gap in r²SCAN+rVV10 is usually too narrow, unless the bands are inverted, so it needn't be nearer the real one than the gap without."], "caution": "The crystal's structure or ground state is in some doubt; see the notes after the results.", "values": {"has_imaginary_modes": false, "highest_frequency_cm-1": 119, "optical_frequencies_at_gamma_cm-1": [50, 50, 57, 75, 81, 81, 82, 88, 100, 100, 104, 104], "highest_longitudinal_frequency_at_gamma_cm-1": 119, "frequencies_at_zone_boundary_cm-1": {"A": [26, 26, 43, 43, 53, 53, 78, 82, 82, 87, 93, 101, 101, 104, 104], "M": [32, 40, 42, 47, 51, 64, 66, 69, 76, 85, 95, 97, 98, 112, 114], "L": [37, 40, 45, 52, 55, 66, 69, 69, 76, 79, 89, 98, 104, 107, 118]}, "dispersion_cm-1": {"(ζ, 0, 0)": {"ζ = 0": [0, 0, 0, 50, 50, 57, 75, 81, 82, 88, 92, 100, 104, 104, 119], "ζ = 1/8*": [11, 13, 23, 50, 51, 56, 76, 78, 80, 86, 92, 100, 106, 106, 118], "ζ = 1/4*": [21, 24, 42, 51, 53, 55, 68, 75, 77, 84, 93, 99, 105, 109, 116], "ζ = 3/8*": [28, 34, 45, 51, 51, 61, 64, 71, 76, 85, 94, 98, 101, 111, 115], "ζ = 1/2": [32, 40, 42, 47, 51, 64, 66, 69, 76, 85, 95, 97, 98, 112, 114]}, "(ζ, ζ, 0)": {"ζ = 0": [0, 0, 0, 50, 50, 57, 75, 81, 82, 88, 92, 100, 104, 104, 119], "ζ = 1/6*": [18, 31, 44, 50, 54, 56, 65, 74, 76, 84, 91, 101, 107, 108, 114], "ζ = 1/4*": [24, 39, 43, 49, 54, 60, 67, 71, 73, 87, 92, 102, 103, 110, 110], "ζ = 1/3*": [25, 40, 40, 51, 51, 62, 70, 72, 72, 91, 91, 102, 102, 106, 110], "ζ = 1/2": [32, 40, 42, 47, 51, 64, 66, 69, 76, 85, 95, 97, 98, 112, 114]}, "(0, 0, ζ)": {"ζ = 0": [0, 0, 0, 50, 50, 57, 81, 81, 82, 88, 99, 100, 100, 104, 104], "ζ = 1/8*": [9, 9, 15, 49, 49, 58, 80, 81, 81, 89, 98, 100, 100, 104, 104], "ζ = 1/4*": [17, 17, 29, 47, 47, 62, 76, 81, 81, 90, 96, 101, 101, 104, 104], "ζ = 3/8*": [23, 23, 41, 44, 44, 61, 76, 82, 82, 89, 94, 101, 101, 104, 104], "ζ = 1/2": [26, 26, 43, 43, 53, 53, 78, 82, 82, 87, 93, 101, 101, 104, 104]}}, "density_of_states": {"bin_width_cm-1": 10, "percent_of_modes": [0, 1, 4, 8, 11, 11, 11, 14, 9, 6, 16, 8]}, "mean_frequency_cm-1": 72, "mean_frequency_by_element_cm-1": {"Ba": 78, "Sr": 77, "Bi": 65}, "debye_temperature_of_the_mean_frequency_K": 139, "widest_gap_cm-1": 0, "zero_point_energy_meV_per_atom": 13.5, "vibrational_free_energy_meV_per_atom": {"50 K": 11, "100 K": 0, "200 K": -37, "298 K": -87, "600 K": -284, "1000 K": -606}, "vibrational_entropy_J_per_K_mol_atoms": {"50 K": 13.1, "100 K": 27.2, "200 K": 43.6, "298 K": 53.4, "600 K": 70.7, "1000 K": 83.4}, "isochoric_heat_capacity_J_per_K_mol_atoms": {"50 K": 17.4, "100 K": 22.6, "200 K": 24.3, "298 K": 24.7, "600 K": 24.9, "1000 K": 24.9}, "isochoric_specific_heat_at_298_K_J_per_g_K": 0.158, "mean_on_site_force_constant_N_per_m": {"Ba": 56, "Sr": 33, "Bi": 59}, "rms_displacement_along_one_axis_at_298_K_Å": {"Ba": 0.136, "Sr": 0.154, "Bi": 0.127}, "rms_displacement_along_one_axis_at_0_K_Å": {"Ba": 0.044, "Sr": 0.054, "Bi": 0.039}, "rms_displacement_by_axis_at_298_K_Å": {"Ba": {"c": 0.144, "perpendicular to c": 0.132}, "Sr": {"c": 0.154, "perpendicular to c": 0.154}, "Bi": {"c": 0.126, "perpendicular to c": 0.127}}}, "structure": {"cell": {"a": 5.858, "c": 7.435}, "sites": [["Ba", "2d", "1/3", "2/3", 0.3042], ["Sr", "1a", 0, 0, 0], ["Bi", "2d", "1/3", "2/3", 0.796]], "relaxed_in": "r²SCAN+rVV10", "starting_structure": "a guess, made by putting other elements into another crystal's structure, and relaxing or resizing it with learned potentials"}, "ground_state": {"method": "r²SCAN+rVV10", "program": "dft", "energy_above_hull_meV_per_atom": 49, "magnetic_order": "none"}, "notes_on_the_results": {"notes": ["The zone's boundary is listed only where a wave doubles the cell. The softest mode there has 58% of its kinetic energy on Bi, 29% on Ba and 13% on Sr, and moves the atoms mostly perpendicular to c.", "The spectrum has no gap wider than 6 cm⁻¹.", "The remaining notes are on the crystal's structure and ground state.", "Another structure of this formula, one from Alexandria in space group Cmc2_1, lies 14 meV per atom below the crystal."]}, "run_times": {"this_property": ["r²SCAN+rVV10 single point (5 atoms, 288 k-points): 17 s on 4 vCPUs (Intel Xeon).", "r²SCAN+rVV10 single point, 21 runs: from 14 s (5 atoms, 288 k-points) to 57 s (10 atoms, 144 k-points) on 16 vCPUs, summing to 9.8 min.", "r²SCAN DFPT permittivity and Born charges with their ground state (5 atoms, 240 k-points, further k-points of its own for the field's response): 32 s on 16 vCPUs (Intel Xeon).", "phonopy, phonon spectrum and thermal properties from given force constants (5 atoms): 2 s on 4 vCPUs (AMD EPYC).", "phonopy, phonon density of states from given force constants (5 atoms): 2 s on 4 vCPUs (AMD EPYC).", "phonopy, phonon dispersion from given force constants (5 atoms): 1 s on 4 vCPUs (AMD EPYC).", "Together these used 2.8 vCPU-hours."]}}